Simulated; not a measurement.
{"formula": "Cr4Ru", "space_group": "I4/m", "property": "plasma frequency and Fermi velocity", "method": {"name": "r²SCAN", "program": "The DFT code and BoltzTraP2 26.3.1", "known_error": "In our tests on 28 metals, its plasma frequencies missed the measured ones by 13% in the median and were mostly too high, most of all in the magnets Fe and FeSn, at 1.7 and 2.6 times the measured."}, "notes": ["BoltzTraP2 interpolated the bands from 561 irreducible k-points. The sums over the Fermi surface are at 300 K, without spin–orbit coupling. The plasma frequency is Drude's, unscreened. All electrons are taken to have one mean free path λ, which isn't calculated. Correlations that make electrons heavier are left out.", "These are the figures of the magnetic order that is given, and can change much with that order.", "The remaining notes are on the crystal's structure and ground state.", "r²SCAN puts the magnetic metals Cr, Fe and Co too low in energy beside many of their compounds, so one that has been made can seem unstable, most of all where that element is among its competing phases.", "r²SCAN can give a metal moments that are too large, or that the real one lacks, and can choose the wrong order."], "structure": {"cell": {"a": 6.645, "c": 2.944}, "sites": [["Cr", "8h", 0.1957, 0.3941, 0], ["Ru", "2a", 0, 0, 0]], "relaxed_in": "r²SCAN", "starting_structure": "a calculated one from the Alexandria database"}, "values": {"plasma_frequency_eV": 2.35, "rms_fermi_velocity_1e5_m_per_s": 2.24, "resistivity_times_mean_free_path_1e-16_ohm_m2": 23.4, "lowest_plasma_frequency_eV": 1.68, "highest_plasma_frequency_eV": 3.31, "resistivity_times_mean_free_path_along_best_axis_1e-16_ohm_m2": 11.8, "resistivity_times_mean_free_path_along_worst_axis_1e-16_ohm_m2": 46.0}, "ground_state": {"method": "r²SCAN", "program": "dft", "energy_above_hull_meV_per_atom": 81, "magnetic_order": "antiferromagnetic"}, "notes_on_the_results": {"notes": ["The plasma frequency is 1.68 eV in the ab plane and 3.31 along c, with a root mean square of 2.35. On their own k-mesh, these sums have 0.55 states per eV and atom at the Fermi level.", "The resistivity times λ is 46.0 × 10⁻¹⁶ Ω m² in the ab plane and 11.8 along c, with a harmonic mean of 23.4."]}, "run_times": {"this_property": ["r²SCAN single point with band energies, 5 runs (10 atoms, 704 k-points, spin-polarised): from 8 s (bands at 84 k-points) to 21 s (bands at 561 k-points) on 16 vCPUs, summing to 73 s.", "BoltzTraP2, band interpolation and Boltzmann transport, 3 runs (10 atoms, 14 bands): from 5 s (84 irreducible k-points) to 10 s (561 irreducible k-points) on 4 vCPUs (AMD EPYC), summing to 22 s.", "Together these used 21 vCPU-minutes."]}}